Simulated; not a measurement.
{"material": "amorphous Zn₅₃Sn₄₇ oxide", "family": "amorphous oxide semiconductors", "design": {"base": "Sn", "second": "Zn", "second_percent": 53, "third": null, "third_percent": 0, "fourth": null, "fourth_percent": 0}, "nominal_atomic_percent": {"O": 59.51, "Sn": 19.03, "Zn": 21.46}, "method": "One cell of this glass, which learned potentials quenched from the melt and DFT then relaxed. One cell's values scatter about the glass's. Springs kept the hot anions from pairing. So fast a quench leaves more disorder than a real glass has, and the composition may really crystallise or unmix. VASP then calculated the cells in r²SCAN+rVV10 at one k-point, without spin. A cell counts as relaxed if no force is over 0.15 eV/Å. A learned potential proposes how the ions follow a strain or a field, and directions in which it slides are pinned. That can leave one cell's modulus a fifth too high. The moduli are Voigt's averages, an upper bound. Neighbours are counted within 1.32 times the cation's usual distance to its three nearest anions, and their means are over the cations. The mean bond length averages each kind of bond's median. The formation energy is from the elements' crystals and molecules, whose runs had their own cutoff and k-meshes, with no correction. The electrons' responses are plain r²SCAN's. ε∞ is from our DFT code, by perturbation theory on a 3×3×3 mesh, with the cells as VASP had relaxed them. The ions' part of κ is VASP's, with Born charges from a finite field at one k-point. The spectrum is VASP's, of independent electrons on a 3×3×3 mesh, with the empty bands raised by HSE06's shift. Tauc's line is fitted where α is 30,000 to 200,000 per cm, and no gap is given where it ends well below the cells' lowest transitions. The index is at 633 nm, from our DFT code's ε∞, with that spectrum's dispersion.", "check_against_measurements": {"summary": "Against measurements on dense films and bulk glasses of oxides and oxynitrides, this method's mean error, and its root-mean-square error in a change, were: density 1% low and 5% (45 cases); Young's modulus 18% low and 21% (29 cases); index 1% high and 3% (34 cases); dielectric constant κ 3% low and 37% (76 cases); Tauc gap 13% low and 23% (31 cases, and 1 with no value). Over amorphous materials of all sorts, they were 1% high and 2% for 50 bond lengths, and 1% high and 13% for 53 coordination numbers. No formation energy or thermal conductivity was compared. Those cases had ε∞ from VASP's finite field at one k-point, so the index and κ with our DFT code's ε∞ haven't been compared with measurements.", "properties": {"density": {"bar": "met", "least_change_taken_as_resolved": "12%"}, "Young's modulus": {"bar": "missed, with an error in a change of 21% (23% among films), against a bar of 11% and 64% for predicting no change", "least_change_taken_as_resolved": "26%"}, "refractive index": {"bar": "missed, with an error in a change of 4.1% among films, against a bar of 3.5% and 19% for predicting no change", "least_change_taken_as_resolved": "7%"}, "dielectric constant κ": {"bar": "missed, with an error in a change of 37% (45% among films), against a bar of 15% and 90% for predicting no change", "least_change_taken_as_resolved": "57%"}, "mean bond length": {"bar": "missed, with an error in a change of 2.7% among films, against a bar of 2% and 22% for predicting no change", "least_change_taken_as_resolved": "4%"}, "mean coordination number": {"bar": "missed, with an error in a change of 13% (15% among films), against a bar of 10% and 69% for predicting no change", "least_change_taken_as_resolved": "17%"}}}, "atoms_in_the_cell": {"O": 60, "Sn": 19, "Zn": 22}, "density_g_per_cm3": 6.152, "youngs_modulus_gpa": 108.957, "mean_coordination": 5.073, "mean_bond_length_angstrom": 2.042, "formation_energy_ev_per_atom": -1.659, "static_dielectric_constant": 14.019, "refractive_index": 2.141, "bulk_modulus_gpa": 106.119, "shear_modulus_gpa": 40.996, "electronic_dielectric_constant": 4.312, "hse06_gap_between_levels_at_gamma_ev": 1.92, "failures": [], "structure_from_the_learned_potential": {"cubic_cell_side_angstrom": 10.802, "positions_angstrom": {"O": [[9.863, 6.761, 1.919], [0.187, 6.066, 4.38], [9.493, 0.961, 9.806], [1.092, 5.697, 10.632], [7.692, 3.373, 9.733], [8.305, 6.129, 4.178], [2.848, 6.151, 5.478], [4.656, 2.49, 8.934], [5.308, 10.795, 6.232], [10.518, 10.002, 8.155], [4.576, 1.212, 0.465], [1.411, 0.555, 6.053], [3.957, 2.229, 5.375], [4.926, 5.134, 7.191], [8.519, 4.082, 1.69], [9.104, 1.124, 6.668], [2.293, 1.114, 3.07], [3.07, 9.344, 4.84], [9.121, 7.282, 7.541], [0.061, 3.491, 8.499], [2.444, 3.471, 10.52], [7.024, 8.66, 4.398], [4.657, 7.862, 7.109], [8.582, 9.223, 9.768], [1.479, 8.678, 7.001], [9.781, 9.104, 5.235], [0.612, 5.864, 7.561], [2.474, 3.641, 7.366], [0.842, 8.401, 10.098], [6.665, 6.603, 1.358], [9.058, 5.932, 10.015], [8.794, 3.505, 4.227], [10.162, 10.123, 1.059], [0.526, 3.995, 2.402], [6.743, 0.571, 9.028], [8.861, 4.349, 6.705], [4.826, 7.504, 3.856], [5.705, 8.49, 9.477], [6.839, 6.515, 6.23], [0.749, 3.263, 5.311], [1.485, 1.071, 8.858], [6.39, 2.943, 6.228], [1.011, 9.311, 3.278], [2.916, 6.236, 8.618], [7.546, 1.287, 1.051], [5.045, 0.095, 3.575], [3.726, 10.562, 8.75], [7.391, 9.378, 7.248], [3.778, 9.077, 1.448], [3.222, 4.029, 2.708], [6.771, 9.422, 1.385], [6.27, 2.647, 3.256], [6.652, 6.025, 9.321], [10.014, 1.238, 3.251], [5.81, 3.868, 0.672], [4.139, 6.795, 10.79], [5.739, 5.018, 4.27], [2.08, 6.864, 2.061], [7.652, 0.726, 4.145], [1.746, 0.384, 0.512]], "Sn": [[1.185, 5.132, 5.8], [9.705, 5.099, 3.046], [7.401, 4.662, 5.417], [5.528, 9.985, 8.068], [5.45, 8.15, 0.708], [8.187, 2.236, 2.7], [4.878, 6.368, 5.519], [1.668, 4.662, 8.992], [5.841, 1.496, 4.863], [4.477, 3.209, 7.077], [8.23, 7.987, 5.858], [6.245, 2.109, 10.43], [0.273, 10.436, 10.045], [2.036, 4.891, 1.398], [7.411, 5.043, 0.165], [4.854, 6.574, 8.821], [0.65, 0.2, 2.3], [8.619, 10.702, 8.251], [3.08, 1.515, 9.984]], "Zn": [[9.456, 5.37, 8.153], [2.431, 7.772, 0.259], [10.393, 7.026, 0.107], [0.991, 9.436, 5.285], [2.97, 0.516, 4.891], [6.771, 6.967, 3.255], [5.121, 3.984, 2.533], [5.025, 9.281, 4.925], [8.266, 10.325, 0.506], [1.078, 2.13, 7.179], [0.365, 7.574, 3.014], [2.161, 10.38, 7.605], [6.852, 10.1, 3.1], [3.926, 0.2, 1.992], [1.777, 2.925, 3.603], [9.314, 0.135, 4.981], [0.014, 8.058, 8.054], [9.451, 2.799, 9.47], [3.078, 8.226, 3.194], [2.717, 7.375, 7.053], [9.647, 2.783, 5.915], [7.867, 7.591, 9.126]]}}, "structure_relaxed_by_dft": {"cubic_cell_side_angstrom": 10.79, "positions_angstrom": {"O": [[9.834, 6.761, 1.929], [0.182, 6.067, 4.387], [9.477, 0.966, 9.803], [1.084, 5.69, 10.622], [7.675, 3.362, 9.711], [8.29, 6.121, 4.179], [2.855, 6.15, 5.457], [4.651, 2.482, 8.917], [5.304, 0.0, 6.223], [10.495, 9.989, 8.145], [4.572, 1.2, 0.459], [1.4, 0.557, 6.024], [3.944, 2.233, 5.362], [4.928, 5.132, 7.188], [8.509, 4.076, 1.688], [9.092, 1.114, 6.656], [2.299, 1.11, 3.065], [3.084, 9.307, 4.857], [9.107, 7.274, 7.54], [0.072, 3.488, 8.479], [2.453, 3.469, 10.504], [7.024, 8.667, 4.397], [4.668, 7.869, 7.103], [8.562, 9.214, 9.758], [1.461, 8.668, 6.996], [9.77, 9.082, 5.204], [0.609, 5.868, 7.553], [2.483, 3.65, 7.352], [0.839, 8.397, 10.086], [6.657, 6.578, 1.351], [9.052, 5.917, 10.01], [8.784, 3.499, 4.228], [10.15, 10.11, 1.062], [0.531, 4.005, 2.41], [6.725, 0.569, 9.01], [8.851, 4.352, 6.701], [4.842, 7.479, 3.825], [5.669, 8.482, 9.484], [6.831, 6.511, 6.229], [0.745, 3.262, 5.311], [1.479, 1.073, 8.839], [6.389, 2.933, 6.229], [1.026, 9.309, 3.272], [2.911, 6.241, 8.592], [7.523, 1.275, 1.055], [5.04, 0.089, 3.572], [3.715, 10.548, 8.738], [7.379, 9.364, 7.241], [3.76, 9.065, 1.441], [3.224, 4.026, 2.707], [6.767, 9.374, 1.395], [6.264, 2.644, 3.247], [6.644, 6.018, 9.311], [10.009, 1.241, 3.242], [5.797, 3.86, 0.661], [4.119, 6.756, 0.003], [5.711, 4.97, 4.293], [2.065, 6.858, 2.072], [7.65, 0.732, 4.146], [1.743, 0.395, 0.508]], "Sn": [[1.195, 5.131, 5.797], [9.692, 5.093, 3.052], [7.389, 4.653, 5.413], [5.511, 9.962, 8.051], [5.426, 8.118, 0.721], [8.177, 2.234, 2.695], [4.881, 6.361, 5.501], [1.671, 4.667, 8.981], [5.833, 1.498, 4.855], [4.479, 3.211, 7.064], [8.221, 7.979, 5.858], [6.232, 2.098, 10.412], [0.266, 10.429, 10.032], [2.043, 4.893, 1.397], [7.406, 5.027, 0.159], [4.845, 6.572, 8.814], [0.656, 0.205, 2.294], [8.602, 10.693, 8.244], [3.074, 1.513, 9.969]], "Zn": [[9.449, 5.365, 8.152], [2.423, 7.786, 0.275], [10.381, 7.021, 0.12], [0.981, 9.425, 5.279], [2.983, 0.494, 4.884], [6.802, 7.003, 3.226], [5.122, 3.99, 2.528], [5.044, 9.264, 4.913], [8.248, 10.303, 0.514], [1.087, 2.131, 7.156], [0.344, 7.584, 3.029], [2.143, 10.37, 7.592], [6.86, 10.106, 3.086], [3.921, 0.205, 1.992], [1.784, 2.918, 3.61], [9.325, 0.139, 4.961], [0.018, 8.032, 8.069], [9.435, 2.799, 9.43], [3.071, 8.203, 3.206], [2.729, 7.398, 7.022], [9.633, 2.778, 5.929], [7.86, 7.58, 9.118]]}}, "run_times": ["r²SCAN response to a field in our DFT code, 4 runs (99 to 101 atoms): 26 to 36 s each on one H100."]}